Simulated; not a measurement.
{"formula": "HfGeSe4", "space_group": "Cmc2_1", "property": "Bader charges", "method": {"name": "r²SCAN+rVV10, with Bader's analysis of the density", "program": "our DFT code", "known_error": "In our tests on over 100 crystals, our DFT code's and VASP's mean charges of an element differed by 0.01 e in the median, and by about 0.3 e at most, in perchlorates, where our DFT code's match a calculation with all the electrons."}, "notes": ["Sites are numbered by element in the order of the structure's list, and are given only where an element's atoms differ by 0.05 e or more.", "A Bader charge is not an oxidation state: in a salt it's usually smaller, and in an alloy it also counts how the atoms share the space.", "Our own script averages the atoms' charges, and gives any maximum of the density on a bond between two like atoms of a non-metal or metalloid to those atoms.", "The values leave out spin–orbit coupling."], "caution": "The crystal's structure or ground state is in some doubt; see the notes after the results.", "values": {"mean_charges_e": {"Hf": 1.96, "Ge": 0.58, "Se": -0.64}, "charges_of_unlike_sites_e": {"Se1": -0.69, "Se2": -0.9, "Se3": -0.49, "Se4": -0.46}, "mean_basin_volumes_Å3": {"Hf": 13.0, "Ge": 17.4, "Se": 28.9}}, "structure": {"cell": {"a": 3.718, "b": 15.115, "c": 10.38}, "sites": [["Hf", "4a", 0, 0.1521, 0], ["Ge", "4a", 0, 0.2776, 0.2006], ["Se", "4a", 0, 0.1173, 0.7328], ["Se", "4a", 0, 0.2261, 0.4256], ["Se", "4a", 0, 0.4032, 0.6777], ["Se", "4a", 0, 0.4791, 0.4787]], "relaxed_in": "r²SCAN+rVV10", "starting_structure": "a calculated one from the Alexandria database"}, "ground_state": {"method": "r²SCAN+rVV10", "program": "our DFT code", "energy_above_hull_meV_per_atom": 47, "magnetic_order": "none"}, "notes_on_the_results": {"notes": ["The remaining notes are on the crystal's structure and ground state.", "At its size, the gap in r²SCAN+rVV10 is typically 20 to 40% too narrow, by our tests, and can be under half the real one."]}, "run_times": {"this_property": ["Our DFT code, r²SCAN+rVV10 single point with Bader charges (12 atoms, 144 k-points): 73 s on 4 vCPUs (AMD EPYC)."]}}